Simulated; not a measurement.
{"material": "amorphous Zr₀.₇Ti₀.₃O₁.₂₂N₀.₅₂ on monolayer WSe₂", "family": "amorphous insulators on monolayer channels", "design": {"channel": "WSe2", "host": "Zr", "guest": "Ti", "share": 0.3, "nitrogen": 0.3}, "what": "one cell of amorphous Zr₀.₇Ti₀.₃O₁.₂₂N₀.₅₂", "formula": "Ti11Zr27N20O46", "method": "Quenched from the melt with the learned potential PET-MAD, which also gave the vibrations, and relaxed with its cell in r²SCAN (our DFT code). The gap with vibrations is from one snapshot, so its difference from the gap at rest is noisy. A gap is at Γ. It passes over one filled level for every 20 anions, and up to as many empty ones that are spread over fewer than ten atoms. The optical permittivity is from r²SCAN in VASP.", "check_against_measurements": {"summary": "This method failed its check, against 20 barriers for holes by photoemission on MoS₂ and WS₂ of one or more layers. A change of insulator was 1.31 eV off (root mean square), where 0.5 was allowed and predicting no change gives 1.28. The values were 1.0 eV off, and the worst, one each of TiO₂ and ZnO, 2.5 eV. Three changes of channel on silica were 0.95 eV off, against 0.57. Six conduction edges by internal photoemission were from 0.4 eV too low to 1.4 eV too high. These figures are from before hydrogen was tethered to the anions in the melt. The channel's gap, which the barrier for electrons subtracts, is unchecked, as are the density, the permittivity and the bonds.", "properties": {}}, "caveats": ["By our own rule, a cell is partly crystallised if its cations' strongest Bragg peak is over half a perfect crystal's. Glassy ones have 0.15 to 0.4 of it, and some lie between.", "The hybrid's gaps of these glasses can miss those of real films by about 2 eV either way. Silica's is 9.9 eV against a measured 8.9 (Afanas'ev and Stesmans, 2000)."], "quench_ps": 14.4, "partly_crystallised": false, "density_g_cm3": 5.106, "optical_permittivity_zz": 6.136, "gap_ev": {"r2scan": 2.838, "hse06": 3.708, "dielectric_dependent_pbe0": 3.76, "dielectric_dependent_pbe0_with_vibrations": 3.56}, "cations": {"Ti": {"anions_around": 5.091, "median_bond_angstrom": 1.929}, "Zr": {"anions_around": 6.852, "median_bond_angstrom": 2.179}}, "largest_force_left_ev_angstrom": 0.062, "structure_from_learned_potential": {"lattice_angstrom": [[10.966, 0.0, 0.0], [0.0, 10.966, 0.0], [0.0, 0.0, 10.966]], "sites_fractional": [["O", 0.3657, 0.5797, 0.6411], ["Ti", 0.7591, 0.2464, 0.3245], ["Zr", 0.368, 0.9394, 0.1742], ["Zr", 0.9553, 0.5181, 0.3309], ["O", 0.1364, 0.7476, 0.1071], ["O", 0.883, 0.5506, 0.7288], ["O", 0.297, 0.9026, 0.9952], ["Ti", 0.2523, 0.1619, 0.6665], ["Ti", 0.8673, 0.0121, 0.4668], ["Zr", 0.4809, 0.6939, 0.7353], ["O", 0.6949, 0.5613, 0.9058], ["N", 0.7786, 0.8707, 0.4873], ["Zr", 0.753, 0.2519, 0.9656], ["Zr", 0.1743, 0.1397, 0.0035], ["O", 0.6285, 0.342, 0.5532], ["O", 0.3795, 0.749, 0.1533], ["O", 0.8741, 0.3563, 0.6166], ["O", 0.6727, 0.3981, 0.0698], ["Zr", 0.0652, 0.6389, 0.7263], ["O", 0.8341, 0.192, 0.4807], ["Zr", 0.9199, 0.0411, 0.817], ["Ti", 0.6576, 0.9403, 0.6219], ["O", 0.3536, 0.3101, 0.2808], ["O", 0.5357, 0.9159, 0.0841], ["N", 0.2496, 0.8758, 0.3198], ["Zr", 0.1668, 0.2411, 0.2948], ["O", 0.8305, 0.0323, 0.6415], ["Zr", 0.2239, 0.5188, 0.5073], ["O", 0.6153, 0.5554, 0.6739], ["Zr", 0.5734, 0.7308, 0.113], ["N", 0.0848, 0.2315, 0.6581], ["O", 0.0064, 0.9149, 0.4498], ["Zr", 0.4595, 0.214, 0.4432], ["N", 0.8209, 0.0741, 0.984], ["O", 0.7286, 0.6116, 0.1846], ["N", 0.2131, 0.9977, 0.6326], ["N", 0.487, 0.54, 0.1585], ["Zr", 0.9048, 0.0627, 0.1575], ["O", 0.9344, 0.7646, 0.6739], ["O", 0.847, 0.8798, 0.8592], ["N", 0.4564, 0.646, 0.9168], ["Zr", 0.4764, 0.4169, 0.6461], ["Zr", 0.7576, 0.4948, 0.5611], ["O", 0.3249, 0.1141, 0.1158], ["O", 0.2589, 0.5699, 0.3161], ["N", 0.0738, 0.996, 0.913], ["Ti", 0.9989, 0.2719, 0.5179], ["O", 0.6109, 0.5777, 0.4295], ["O", 0.5589, 0.8438, 0.4999], ["Ti", 0.9676, 0.7511, 0.5026], ["O", 0.1159, 0.4681, 0.6536], ["N", 0.8451, 0.6319, 0.4625], ["Zr", 0.6619, 0.9712, 0.9449], ["N", 0.0817, 0.3881, 0.4051], ["O", 0.6469, 0.7928, 0.7203], ["N", 0.6227, 0.0498, 0.767], ["O", 0.0991, 0.2871, 0.9247], ["N", 0.2976, 0.1202, 0.8344], ["N", 0.0788, 0.1207, 0.1688], ["Zr", 0.2928, 0.7099, 0.9898], ["N", 0.4264, 0.2161, 0.6397], ["N", 0.5934, 0.2849, 0.301], ["O", 0.4325, 0.3858, 0.8235], ["O", 0.8623, 0.2178, 0.7985], ["O", 0.6477, 0.301, 0.804], ["Zr", 0.8181, 0.5337, 0.04], ["Zr", 0.6273, 0.4767, 0.2756], ["Zr", 0.7846, 0.7023, 0.8095], ["Zr", 0.4871, 0.2066, 0.1527], ["N", 0.5816, 0.1513, 0.9991], ["O", 0.6798, 0.7809, 0.9733], ["Ti", 0.0931, 0.4369, 0.0253], ["Zr", 0.0065, 0.8254, 0.9975], ["O", 0.633, 0.8115, 0.2806], ["Ti", 0.3365, 0.456, 0.1797], ["O", 0.9138, 0.6708, 0.9487], ["Ti", 0.1881, 0.7253, 0.269], ["O", 0.3716, 0.3954, 0.4947], ["N", 0.1219, 0.68, 0.5478], ["O", 0.4116, 0.346, 0.0541], ["Ti", 0.6802, 0.7392, 0.4233], ["O", 0.3934, 0.8454, 0.7538], ["O", 0.7801, 0.0458, 0.3106], ["Zr", 0.1775, 0.9891, 0.4517], ["N", 0.4823, 0.0569, 0.2959], ["O", 0.277, 0.1488, 0.4325], ["O", 0.9161, 0.8817, 0.1351], ["O", 0.2409, 0.5371, 0.0539], ["O", 0.1777, 0.3441, 0.1409], ["O", 0.9824, 0.5063, 0.1454], ["Zr", 0.7208, 0.2038, 0.6518], ["O", 0.087, 0.5115, 0.8749], ["O", 0.159, 0.7545, 0.8504], ["O", 0.0327, 0.6952, 0.3258], ["Zr", 0.4826, 0.1862, 0.8268], ["Zr", 0.9945, 0.3686, 0.7758], ["Ti", 0.6101, 0.98, 0.3723], ["N", 0.6151, 0.0819, 0.5123], ["N", 0.801, 0.4114, 0.3584], ["O", 0.8206, 0.2346, 0.1685], ["Zr", 0.5246, 0.4719, 0.9628], ["O", 0.045, 0.1353, 0.416], ["O", 0.8962, 0.388, 0.956], ["Zr", 0.2453, 0.9335, 0.8087]]}, "structure_after_r2scan": {"lattice_angstrom": [[10.696, -0.27, 0.205], [-0.27, 11.126, -0.034], [0.205, -0.034, 10.957]], "sites_fractional": [["O", 0.3771, 0.5868, 0.6406], ["Ti", 0.769, 0.2561, 0.2979], ["Zr", 0.377, 0.9529, 0.1755], ["Zr", 0.0013, 0.4911, 0.3048], ["O", 0.1399, 0.7393, 0.0972], ["O", 0.8889, 0.5237, 0.7653], ["O", 0.2898, 0.9256, 0.0087], ["Ti", 0.2557, 0.1605, 0.6563], ["Ti", 0.8641, 0.0078, 0.4574], ["Zr", 0.4869, 0.7085, 0.7344], ["O", 0.6825, 0.5624, 0.9476], ["N", 0.7333, 0.8784, 0.4665], ["Zr", 0.7425, 0.2329, 0.9455], ["Zr", 0.1825, 0.1433, 0.0066], ["O", 0.6575, 0.3732, 0.5601], ["O", 0.3698, 0.749, 0.1532], ["O", 0.8898, 0.3513, 0.6214], ["O", 0.6416, 0.3677, 0.0549], ["Zr", 0.0527, 0.6389, 0.7364], ["O", 0.8356, 0.2018, 0.461], ["Zr", 0.9245, 0.0259, 0.8071], ["Ti", 0.6382, 0.9543, 0.626], ["O", 0.3638, 0.3103, 0.2741], ["O", 0.5349, 0.9015, 0.0773], ["N", 0.2449, 0.8849, 0.3137], ["Zr", 0.1742, 0.2238, 0.2872], ["O", 0.8228, 0.0313, 0.627], ["Zr", 0.2316, 0.5208, 0.522], ["O", 0.6366, 0.5905, 0.7028], ["Zr", 0.5779, 0.7213, 0.1011], ["N", 0.0976, 0.2302, 0.6636], ["O", 0.9857, 0.8917, 0.4633], ["Zr", 0.46, 0.2192, 0.4374], ["N", 0.8007, 0.0437, 0.9527], ["O", 0.723, 0.6272, 0.1845], ["N", 0.2072, 0.9894, 0.6374], ["N", 0.4942, 0.5275, 0.1771], ["Zr", 0.8948, 0.0544, 0.1256], ["O", 0.886, 0.6984, 0.6413], ["O", 0.9063, 0.844, 0.8246], ["N", 0.4748, 0.6626, 0.9309], ["Zr", 0.4906, 0.4308, 0.6363], ["Zr", 0.7951, 0.5133, 0.6005], ["O", 0.299, 0.123, 0.1514], ["O", 0.263, 0.5776, 0.3295], ["N", 0.0674, 0.0055, 0.926], ["Ti", 0.0063, 0.2621, 0.5227], ["O", 0.627, 0.5962, 0.4496], ["O", 0.5138, 0.8198, 0.573], ["Ti", 0.981, 0.7103, 0.4848], ["O", 0.1188, 0.4759, 0.6653], ["N", 0.8958, 0.5586, 0.4494], ["Zr", 0.6265, 0.9615, 0.9204], ["N", 0.0996, 0.3679, 0.4195], ["O", 0.6489, 0.8319, 0.7617], ["N", 0.6037, 0.0677, 0.7461], ["O", 0.1197, 0.2999, 0.9369], ["N", 0.2911, 0.1248, 0.826], ["N", 0.0534, 0.153, 0.1581], ["Zr", 0.3028, 0.735, 0.9785], ["N", 0.4292, 0.2391, 0.635], ["N", 0.6065, 0.3038, 0.3143], ["O", 0.437, 0.4115, 0.8127], ["O", 0.865, 0.2035, 0.7886], ["O", 0.6502, 0.3034, 0.7952], ["Zr", 0.8206, 0.5062, 0.0594], ["Zr", 0.6442, 0.4939, 0.297], ["Zr", 0.7689, 0.6957, 0.8318], ["Zr", 0.5087, 0.2311, 0.1422], ["N", 0.5594, 0.1323, 0.9832], ["O", 0.7069, 0.7974, 0.9813], ["Ti", 0.1324, 0.4497, 0.0231], ["Zr", 0.0004, 0.812, 0.9979], ["O", 0.5528, 0.8299, 0.3049], ["Ti", 0.3321, 0.4685, 0.2171], ["O", 0.9029, 0.6577, 0.9603], ["Ti", 0.2072, 0.7334, 0.253], ["O", 0.3872, 0.4122, 0.484], ["N", 0.1299, 0.6844, 0.5594], ["O", 0.4005, 0.3069, 0.0135], ["Ti", 0.6084, 0.7621, 0.4429], ["O", 0.3763, 0.8305, 0.8087], ["O", 0.7896, 0.0458, 0.2999], ["Zr", 0.1638, 0.9749, 0.4598], ["N", 0.4988, 0.0794, 0.2721], ["O", 0.2792, 0.1396, 0.4418], ["O", 0.923, 0.8827, 0.1423], ["O", 0.2887, 0.5296, 0.0485], ["O", 0.1648, 0.38, 0.185], ["O", 0.0065, 0.5229, 0.1167], ["Zr", 0.7195, 0.2112, 0.6411], ["O", 0.0989, 0.5212, 0.8809], ["O", 0.1454, 0.7621, 0.8544], ["O", 0.0506, 0.6791, 0.3177], ["Zr", 0.4669, 0.2164, 0.8371], ["Zr", 0.0016, 0.3617, 0.7882], ["Ti", 0.6194, 0.9982, 0.3492], ["N", 0.6019, 0.0851, 0.4984], ["N", 0.8252, 0.4126, 0.253], ["O", 0.7665, 0.1946, 0.1378], ["Zr", 0.5015, 0.4769, 0.9744], ["O", 0.0427, 0.1127, 0.4203], ["O", 0.8835, 0.3683, 0.9554], ["Zr", 0.2336, 0.9431, 0.8126]]}, "run_times": ["r²SCAN and HSE06 on the channel in our DFT code, 2 runs (3 to 12 atoms): 24 to 45 s each on 16 vCPUs (AMD EPYC, Intel Xeon).", "melt, quench and vibrations of the glass with PET-MAD, 6 runs (104 atoms): 1,508 to 2,267 s each on 4 vCPUs (AMD EPYC).", "r²SCAN relaxation of the glass in our DFT code, 6 runs (104 atoms): 190 to 417 s each on 16 vCPUs (AMD EPYC).", "levels of the glass in our DFT code, once with HSE06 and twice with dielectric-dependent PBE0, 6 runs (104 atoms): 248 to 750 s each on 16 vCPUs (AMD EPYC).", "melt and quench of the film with PET-MAD, 16 runs (132 atoms): 937 to 2,242 s each on 4 vCPUs (AMD EPYC, Intel Xeon).", "relaxation of the sheet on the film with PET-MAD and D3, 16 runs (168 atoms): 488 to 747 s each on 4 vCPUs (AMD EPYC).", "r²SCAN+rVV10 relaxation of the stack in our DFT code, 16 runs (168 atoms): 100 to 163 s each on 16 vCPUs (AMD EPYC)."]}